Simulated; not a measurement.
{"formula": "SrZn11", "space_group": "I4_1/amd", "property": "surface energy and work function", "of": {"face": "(1 1 0)", "terminations": ["SrZn, with 2 Zn at 0.63 Å beneath it as cut", "2 Zn, with 2 Zn at 0.65 Å and 2 Zn at 1.24 Å beneath it as cut"]}, "method": {"name": "r²SCAN on a slab", "program": "dft", "known_error": "In our r²SCAN tests, work functions were 0.2 eV too low on average and up to 0.7 (37 faces of 16 crystals), and five elements' mean surface energies within 21% of measurement; compounds' are untested."}, "notes": ["The surface stress is rough: in our test on one face of a metal, it went from 0.8 to 1.9 N/m with the mesh and the thickness.", "The cut breaks 43.2 Zn–Zn (2.61 to 2.91 Å) and 19.6 Sr–Zn (3.29 to 3.68 Å) bonds per nm², for the two new faces together.", "The slab's two sides differ, so its energy and stress are their means, and any pair of numbers is in the order of the terminations.", "The slab is bare and stoichiometric. A learned potential (PET-OMat) chose its cut and starting positions, from which r²SCAN relaxed it, with its middle held. A reconstruction may have been missed, and no other thickness was tried."], "structure": {"origin_choice": 2, "cell": {"a": 10.594, "c": 6.801}, "sites": [["Sr", "4a", 0, 0.75, 0.125], ["Zn", "4b", 0, 0.25, 0.375], ["Zn", "8d", 0, 0, 0.5], ["Zn", "32i", 0.1231, 0.0431, 0.1817]], "relaxed_in": "r²SCAN", "starting_structure": "a measured one from the Crystallography Open Database", "slab": {"atoms": 48, "thickness_A": 15.0, "surface_cell": {"a": 6.8, "b": 8.23, "gamma": 65.6}}}, "values": {"mean_surface_energy_J_per_m2": 1.09, "work_function_eV": [3.3, 4.1], "mean_tensile_surface_stress_averaged_over_directions_N_per_m": 1.0, "outer_atoms_move_out_from_slab_middle_A": [{"Sr": 0.02, "Zn": -0.23}, {"Zn": -0.31}]}, "ground_state": {"method": "r²SCAN", "program": "dft", "energy_above_hull_meV_per_atom": 16, "magnetic_order": "none"}, "notes_on_the_results": {"notes": ["Another cut of this face gives 1.07 J/m²."]}, "run_times": {"this_property": ["The learned potential PET-OMat, first guess at the structure, which DFT may not use (24 atoms): 10 s on 4 vCPUs (Intel Xeon).", "The learned potential PET-OMat, screening and relaxations of candidate slabs, 4 runs: from 1.9 min (at most 112 atoms, 1 face) to 4.5 min (at most 112 atoms, 9 faces) on 16 vCPUs (AMD EPYC), summing to 12 min.", "r²SCAN relaxation in a fixed cell, 7 runs (cell with vacuum): from 63 s (48 atoms, 30 k-points, 4 steps) to 9.4 min (120 atoms, 12 k-points, 7 steps) on 16 vCPUs (AMD EPYC), summing to 25 min.", "r²SCAN single point, 12 runs: from 58 s (24 atoms, 588 k-points) to 5.9 min (120 atoms, 24 k-points, cell with vacuum) on 16 vCPUs (AMD EPYC), summing to 34 min.", "Together these used 19 vCPU-hours.", "These runs were for 7 cuts of its faces together."]}}